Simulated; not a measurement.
{"formula": "C12H16CaN12O16Rb2", "space_group": "C2/m", "property": "refractive index and optical absorption", "method": {"name": "r²SCAN+rVV10 by independent particles, moved to HSE06's gap, without excitons, local fields, phonons or spin–orbit coupling", "program": "dft", "known_error": "In our tests on 54 crystals with direct gaps over 1.2 eV, it missed the refractive index measured below the gap by 3% on average, while Abbe numbers were about a quarter too high, and absorption near the edge was often only half the measured."}, "notes": ["Local fields, which are strong in a molecule or a molecular ion, would lower the index most along its bonds, and can halve the birefringence, though they hardly changed a carbonate's.", "The onsets share the error of HSE06's gap. In our tests on 19 crystals other than halides to which it gave over 6 eV, HSE06 missed the measured gap, mostly an edge of absorption, by 0.65 eV on average, and was usually too narrow.", "Coordinates of k are in the reciprocal axes of the conventional cell.", "The remaining notes are on the crystal's structure and ground state.", "The gap in r²SCAN+rVV10 is typically 20 to 30% too narrow, by our tests."], "values": {"refractive_index_at_long_wavelengths": 1.66, "electronic_permittivity": 2.75, "refractive_index_at_589_nm": 1.68, "refractive_index_at_589_nm_by_polarisation": {"at 25° from c": 1.46, "along b": 1.76, "at 34° from a": 1.8}, "birefringence_at_long_wavelengths": 0.321, "birefringence_at_589_nm": 0.343, "abbe_number": 43, "onset_of_direct_absorption_at_1_per_μm_eV": 6.38, "onset_above_band_gap_eV": 0.18, "onset_of_direct_absorption_at_10_per_μm_eV": 6.46, "direct_absorption_at_589_nm_per_μm": 0, "efficiency_of_an_ideal_solar_cell_0.5_μm_thick_by_direct_absorption_percent": 0.0}, "structure": {"cell": {"a": 10.555, "b": 16.5, "c": 6.89, "beta": 98.51}, "sites": [["Rb", "4i", 0.3616, 0, 0.2282], ["Ca", "2a", 0, 0, 0], ["C", "4g", 0, 0.3186, 0], ["C", "4h", 0, 0.3101, 0.5], ["C", "8j", 0.1023, 0.1812, 0.5911], ["C", "8j", 0.1026, 0.1896, 0.092], ["O", "4g", 0, 0.3928, 0], ["O", "4h", 0, 0.3842, 0.5], ["O", "4i", 0.101, 0, 0.3324], ["O", "4i", 0.1879, 0, 0.8527], ["O", "8j", 0.1994, 0.1463, 0.677], ["O", "8j", 0.1988, 0.1543, 0.1782], ["N", "4g", 0, 0.1487, 0], ["N", "4h", 0, 0.14, 0.5], ["N", "8j", 0.1009, 0.2649, 0.5896], ["N", "8j", 0.1001, 0.2735, 0.0916], ["H", "8j", 0.0707, 0.0476, 0.3976], ["H", "8j", 0.1767, 0.3043, 0.1685], ["H", "8j", 0.1783, 0.2954, 0.6665], ["H", "8j", 0.1981, 0.0482, 0.7729]], "relaxed_in": "r²SCAN+rVV10", "starting_structure": "a measured one from the Crystallography Open Database"}, "ground_state": {"method": "r²SCAN+rVV10", "program": "dft", "energy_above_hull_meV_per_atom": 4, "magnetic_order": "none"}, "notes_on_the_results": {"notes": ["Every transition is moved up by 1.17 eV, which makes the least direct gap 6.27 eV, as in HSE06. The band gap in HSE06 is 6.20 eV, and without phonons nothing is absorbed between the two.", "The transition across r²SCAN+rVV10's least direct gap, at the zone-boundary point k = (0, 1, 0), is weak: its Kane energy 2|p|²/m is 0.08 eV, as a mean over polarisations. That is summed over the 2 transitions within about 0.03 eV of the lowest. The first transition at that point whose mean Kane energy is 1 eV or more lies 0.21 eV higher.", "Some polarisation reaches 1 per μm at 6.35 eV, and at 6.56 eV all of them do, a spread of 0.22 eV. The first polarisation lies at 39° from a and the last along b, 90° apart.", "Up to 13 eV, the mean ε₂, smoothed by 0.1 eV, has peaks of 4.9 at 7.1 eV and 5.7 at 7.7 eV."]}, "run_times": {"this_property": ["HSE06 single point with band energies (59 atoms, 12 k-points, bands at 4 k-points): 60 s on 16 vCPUs (AMD EPYC).", "r²SCAN+rVV10 single point with independent-particle optics (59 atoms, 36 k-points, 272 bands, k·p interpolation between the k-points): 65 s on 16 vCPUs (AMD EPYC).", "r²SCAN+rVV10 single point with independent-particle optics (59 atoms, 36 k-points, 1 k-point for the optics, 101 empty bands): 31 s on 16 vCPUs (AMD EPYC).", "Together these used 42 vCPU-minutes."]}}